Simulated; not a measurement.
{"formula": "Ca2LaSbO6", "space_group": "Pc", "property": "infrared spectrum", "method": {"name": "r²SCAN, from the harmonic vibrations at Γ and the Born charges", "program": "dft", "known_error": "In our tests of r²SCAN on 200 measured infrared and Raman lines of 41 crystals, half of the frequencies were within 1.6% and nine in ten within 7%, soft ones worst, but no intensity was compared with a measurement."}, "notes": ["By symmetry, the optical modes are 28A′ + 29A″, seen in both Raman and infrared spectra.", "Only a few kinds of bond are examined in naming a mode's motion, so it may also stretch others.", "The lines are at their harmonic, transverse frequencies. Stability away from Γ wasn't calculated. Intensities are areas, averaged over directions and for a mole of the formula as it's written. A relative one has the largest as 100. Brackets give the direction of the field that is absorbed. Only the main shares of the kinetic energy are given.", "The values leave out spin–orbit coupling.", "The remaining notes are on the crystal's structure and ground state.", "The gap in r²SCAN is typically 20 to 30% too narrow, by our tests."], "caution": "Some of these results are doubtful; see the notes after them.", "values": {"infrared_active_lines": 57, "strongest_line_cm-1": 378, "its_intensity_km_per_mol": 904, "total_intensity_km_per_mol": 7597, "highest_polar_longitudinal_frequency_cm-1": 698, "lines": [{"frequency_cm-1": 87, "symmetry": "A″ (∥ b)", "relative_intensity": 1, "raman_active": true, "kinetic_energy": "La 44%, Sb 27%, O 22%"}, {"frequency_cm-1": 93, "symmetry": "A′ (⊥ b)", "relative_intensity": 11, "raman_active": true, "kinetic_energy": "La 33%, O 30%, Ca 19%"}, {"frequency_cm-1": 105, "symmetry": "A″ (∥ b)", "relative_intensity": 0, "raman_active": true, "kinetic_energy": "La 81%"}, {"frequency_cm-1": 112, "symmetry": "A′ (⊥ b)", "relative_intensity": 19, "raman_active": true, "kinetic_energy": "La 52%, O 27%, Ca 17%"}, {"frequency_cm-1": 123, "symmetry": "A′ (⊥ b)", "relative_intensity": 6, "raman_active": true, "kinetic_energy": "La 35%, O 34%, Ca 18%"}, {"frequency_cm-1": 131, "symmetry": "A′ (⊥ b)", "relative_intensity": 1, "raman_active": true, "kinetic_energy": "O 44%, La 31%, Ca 19%"}, {"frequency_cm-1": 133, "symmetry": "A″ (∥ b)", "relative_intensity": 2, "raman_active": true, "kinetic_energy": "O 57%, Ca 31%"}, {"frequency_cm-1": 140, "symmetry": "A″ (∥ b)", "relative_intensity": 1, "raman_active": true, "kinetic_energy": "La 33%, Sb 27%, Ca 21%"}, {"frequency_cm-1": 155, "symmetry": "A′ (⊥ b)", "relative_intensity": 27, "raman_active": true, "kinetic_energy": "Sb 34%, Ca 26%, La 21%"}, {"frequency_cm-1": 160, "symmetry": "A″ (∥ b)", "relative_intensity": 15, "raman_active": true, "kinetic_energy": "La 39%, Sb 34%, O 20%"}, {"frequency_cm-1": 162, "symmetry": "A′ (⊥ b)", "relative_intensity": 43, "raman_active": true, "kinetic_energy": "O 35%, La 33%, Sb 19%"}, {"frequency_cm-1": 163, "symmetry": "A″ (∥ b)", "relative_intensity": 7, "raman_active": true, "kinetic_energy": "Sb 41%, Ca 21%, La 20%"}, {"frequency_cm-1": 172, "symmetry": "A′ (⊥ b)", "relative_intensity": 1, "raman_active": true, "kinetic_energy": "Ca 89%"}, {"frequency_cm-1": 174, "symmetry": "A″ (∥ b)", "relative_intensity": 2, "raman_active": true, "kinetic_energy": "Ca 73%"}, {"frequency_cm-1": 190, "symmetry": "A″ (∥ b)", "relative_intensity": 2, "raman_active": true, "kinetic_energy": "O 55%, Ca 36%"}, {"frequency_cm-1": 204, "symmetry": "A″ (∥ b)", "relative_intensity": 15, "raman_active": true, "kinetic_energy": "Ca 57%, O 35%"}, {"frequency_cm-1": 225, "symmetry": "A″ (∥ b)", "relative_intensity": 10, "raman_active": true, "kinetic_energy": "Ca 67%, O 27%"}, {"frequency_cm-1": 229, "symmetry": "A′ (⊥ b)", "relative_intensity": 10, "raman_active": true, "kinetic_energy": "O 49%, Ca 42%"}, {"frequency_cm-1": 231, "symmetry": "A′ (⊥ b)", "relative_intensity": 7, "raman_active": true, "kinetic_energy": "O 61%, Ca 32%", "motion": "turns SbO₆ groups"}, {"frequency_cm-1": 234, "symmetry": "A″ (∥ b)", "relative_intensity": 1, "raman_active": true, "kinetic_energy": "O 78%", "motion": "bends SbO₆ groups"}, {"frequency_cm-1": 239, "symmetry": "A″ (∥ b)", "relative_intensity": 2, "raman_active": true, "kinetic_energy": "O 64%, Ca 32%", "motion": "turns SbO₆ groups"}, {"frequency_cm-1": 250, "symmetry": "A′ (⊥ b)", "relative_intensity": 19, "raman_active": true, "kinetic_energy": "Ca 77%, O 15%"}, {"frequency_cm-1": 267, "symmetry": "A′ (⊥ b)", "relative_intensity": 26, "raman_active": true, "kinetic_energy": "Ca 59%, O 36%"}, {"frequency_cm-1": 273, "symmetry": "A″ (∥ b)", "relative_intensity": 3, "raman_active": true, "kinetic_energy": "O 65%, Ca 27%"}, {"frequency_cm-1": 275, "symmetry": "A′ (⊥ b)", "relative_intensity": 19, "raman_active": true, "kinetic_energy": "Ca 46%, O 40%"}, {"frequency_cm-1": 276, "symmetry": "A″ (∥ b)", "relative_intensity": 8, "raman_active": true, "kinetic_energy": "O 74%, Ca 20%"}, {"frequency_cm-1": 288, "symmetry": "A′ (⊥ b)", "relative_intensity": 0, "raman_active": true, "kinetic_energy": "O 79%", "motion": "turns SbO₆ groups"}, {"frequency_cm-1": 290, "symmetry": "A″ (∥ b)", "relative_intensity": 18, "raman_active": true, "kinetic_energy": "Ca 65%, O 30%"}, {"frequency_cm-1": 297, "symmetry": "A′ (⊥ b)", "relative_intensity": 0, "raman_active": true, "kinetic_energy": "O 58%, Ca 28%"}, {"frequency_cm-1": 305, "symmetry": "A″ (∥ b)", "relative_intensity": 4, "raman_active": true, "kinetic_energy": "O 45%, Ca 44%"}, {"frequency_cm-1": 306, "symmetry": "A′ (⊥ b)", "relative_intensity": 1, "raman_active": true, "kinetic_energy": "O 69%, Sb 19%", "motion": "bends SbO₆ groups"}, {"frequency_cm-1": 326, "symmetry": "A″ (∥ b)", "relative_intensity": 9, "raman_active": true, "kinetic_energy": "O 59%, Ca 21%, Sb 19%", "motion": "bends SbO₆ groups"}, {"frequency_cm-1": 352, "symmetry": "A′ (⊥ b)", "relative_intensity": 39, "raman_active": true, "kinetic_energy": "O 54%, Ca 29%, Sb 16%", "motion": "bends SbO₆ groups"}, {"frequency_cm-1": 353, "symmetry": "A″ (∥ b)", "relative_intensity": 91, "raman_active": true, "kinetic_energy": "O 74%, Sb 23%", "motion": "bends SbO₆ groups"}, {"frequency_cm-1": 361, "symmetry": "A′ (⊥ b)", "relative_intensity": 48, "raman_active": true, "kinetic_energy": "O 78%", "motion": "bends SbO₆ groups"}, {"frequency_cm-1": 371, "symmetry": "A′ (⊥ b)", "relative_intensity": 38, "raman_active": true, "kinetic_energy": "O 86%", "motion": "bends SbO₆ groups"}, {"frequency_cm-1": 378, "symmetry": "A′ (⊥ b)", "relative_intensity": 100, "raman_active": true, "kinetic_energy": "O 75%, Sb 18%", "motion": "bends SbO₆ groups"}, {"frequency_cm-1": 385, "symmetry": "A″ (∥ b)", "relative_intensity": 0, "raman_active": true, "kinetic_energy": "O 94%", "motion": "bends SbO₆ groups"}, {"frequency_cm-1": 403, "symmetry": "A″ (∥ b)", "relative_intensity": 9, "raman_active": true, "kinetic_energy": "O 70%, Sb 18%", "motion": "bends SbO₆ groups"}, {"frequency_cm-1": 412, "symmetry": "A′ (⊥ b)", "relative_intensity": 7, "raman_active": true, "kinetic_energy": "O 99%", "motion": "bends SbO₆ groups"}, {"frequency_cm-1": 422, "symmetry": "A′ (⊥ b)", "relative_intensity": 3, "raman_active": true, "kinetic_energy": "O 98%", "motion": "bends SbO₆ groups"}, {"frequency_cm-1": 424, "symmetry": "A″ (∥ b)", "relative_intensity": 3, "raman_active": true, "kinetic_energy": "O 95%", "motion": "bends SbO₆ groups"}, {"frequency_cm-1": 443, "symmetry": "A′ (⊥ b)", "relative_intensity": 0, "raman_active": true, "kinetic_energy": "O 86%", "motion": "bends SbO₆ groups"}, {"frequency_cm-1": 460, "symmetry": "A″ (∥ b)", "relative_intensity": 1, "raman_active": true, "kinetic_energy": "O 93%", "motion": "bends SbO₆ groups"}, {"frequency_cm-1": 489, "symmetry": "A″ (∥ b)", "relative_intensity": 2, "raman_active": true, "kinetic_energy": "O 90%", "motion": "bends SbO₆ groups"}, {"frequency_cm-1": 519, "symmetry": "A′ (⊥ b)", "relative_intensity": 1, "raman_active": true, "kinetic_energy": "O 100%", "motion": "stretches Sb–O antisymmetrically"}, {"frequency_cm-1": 539, "symmetry": "A′ (⊥ b)", "relative_intensity": 0, "raman_active": true, "kinetic_energy": "O 100%", "motion": "stretches Sb–O antisymmetrically"}, {"frequency_cm-1": 544, "symmetry": "A″ (∥ b)", "relative_intensity": 0, "raman_active": true, "kinetic_energy": "O 99%", "motion": "stretches Sb–O antisymmetrically"}, {"frequency_cm-1": 573, "symmetry": "A′ (⊥ b)", "relative_intensity": 51, "raman_active": true, "kinetic_energy": "O 93%", "motion": "stretches Sb–O antisymmetrically"}, {"frequency_cm-1": 577, "symmetry": "A″ (∥ b)", "relative_intensity": 14, "raman_active": true, "kinetic_energy": "O 91%", "motion": "stretches Sb–O antisymmetrically"}, {"frequency_cm-1": 584, "symmetry": "A′ (⊥ b)", "relative_intensity": 19, "raman_active": true, "kinetic_energy": "O 93%", "motion": "stretches Sb–O antisymmetrically"}, {"frequency_cm-1": 584, "symmetry": "A″ (∥ b)", "relative_intensity": 61, "raman_active": true, "kinetic_energy": "O 91%", "motion": "stretches Sb–O antisymmetrically"}, {"frequency_cm-1": 612, "symmetry": "A″ (∥ b)", "relative_intensity": 0, "raman_active": true, "kinetic_energy": "O 96%", "motion": "stretches Sb–O antisymmetrically"}, {"frequency_cm-1": 616, "symmetry": "A′ (⊥ b)", "relative_intensity": 51, "raman_active": true, "kinetic_energy": "O 92%", "motion": "stretches Sb–O antisymmetrically"}, {"frequency_cm-1": 620, "symmetry": "A″ (∥ b)", "relative_intensity": 3, "raman_active": true, "kinetic_energy": "O 92%", "motion": "stretches Sb–O antisymmetrically"}, {"frequency_cm-1": 683, "symmetry": "A′ (⊥ b)", "relative_intensity": 0, "raman_active": true, "kinetic_energy": "O 100%", "motion": "stretches Sb–O symmetrically"}, {"frequency_cm-1": 684, "symmetry": "A″ (∥ b)", "relative_intensity": 1, "raman_active": true, "kinetic_energy": "O 100%", "motion": "stretches Sb–O symmetrically"}]}, "structure": {"cell": {"a": 5.67, "b": 5.891, "c": 9.947, "beta": 124.74}, "sites": [["Ca", "2a", 0, 0.1965, 0], ["Ca", "2a", 0.2312, 0.2475, 0.7476], ["La", "2a", 0.4639, 0.3012, 0.4945], ["Sb", "2a", 0.7293, 0.249, 0.2456], ["O", "2a", 0.0651, 0.0664, 0.2983], ["O", "2a", 0.3927, 0.4312, 0.1938], ["O", "2a", 0.4859, 0.0288, 0.6801], ["O", "2a", 0.6156, 0.2963, 0.0171], ["O", "2a", 0.8511, 0.1983, 0.4758], ["O", "2a", 0.9708, 0.4693, 0.8123]], "relaxed_in": "r²SCAN", "starting_structure": "a calculated one from the Alexandria database"}, "ground_state": {"method": "r²SCAN", "program": "dft", "energy_above_hull_meV_per_atom": 0, "magnetic_order": "none"}, "notes_on_the_results": {"notes": ["The second strongest line, at 353 cm⁻¹, is 91% as strong as the strongest, so a small error could make them change places.", "The Born charges, as means over directions and each element's atoms, are 2.48 for Ca, 4.09 for La, 4.52 for Sb and −2.26 for O. A line's dipole needn't follow from the mean Born charges, since their principal values run from −3.20 to −1.64 for O."]}, "run_times": {"this_property": ["r²SCAN DFPT Γ-point phonons, permittivity and Born charges with their ground state (20 atoms, 36 k-points, further k-points of its own for the field's response): 41 s on 16 vCPUs (AMD EPYC)."]}}